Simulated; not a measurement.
{"formula": "SrPdGa3", "space_group": "Cmcm", "property": "surface energy and work function", "of": {"face": "(0 0 1)", "termination": "half a plane of Ga, with SrPdGa at 1.50 Å beneath it as cut"}, "method": {"name": "r²SCAN on a slab", "program": "dft", "known_error": "In our r²SCAN tests, work functions were 0.2 eV too low on average and up to 0.7 (37 faces of 16 crystals), and five elements' mean surface energies within 21% of measurement; compounds' are untested."}, "notes": ["The surface stress is rough: in our test on one face of a metal, it went from 0.8 to 1.9 N/m with the mesh and the thickness.", "The cut leaves half of one plane on each side, and a face that ends in a whole plane can have very different values.", "The cut breaks 17.9 Sr–Ga (3.19 to 3.45 Å), 11.9 Ga–Ga (2.65 to 3.00 Å), 6.0 Pd–Ga (2.56 Å) and 6.0 Sr–Pd (3.32 Å) bonds per nm², for the two new faces together.", "The slab is bare and stoichiometric. A learned potential (PET-OMat) chose its cut and starting positions, from which r²SCAN relaxed it. A reconstruction may have been missed, and no other thickness was tried."], "values": {"surface_energy_J_per_m2": 1.05, "work_function_eV": 3.81, "tensile_surface_stress_averaged_over_directions_N_per_m": 0.6, "outer_atoms_move_out_from_slab_middle_A": {"Ga": -0.17}}, "structure": {"cell": {"a": 6.431, "b": 10.451, "c": 5.991}, "sites": [["Sr", "4c", 0, 0.2351, 0.25], ["Pd", "4c", 0, 0.9011, 0.25], ["Ga", "4c", 0, 0.6599, 0.25], ["Ga", "8e", 0.2804, 0, 0]], "relaxed_in": "r²SCAN", "starting_structure": "a calculated one from the Materials Project", "slab": {"atoms": 60, "thickness_A": 18.0, "surface_cell": {"a": 6.43, "b": 10.45, "gamma": 90.0}}}, "ground_state": {"method": "r²SCAN", "program": "dft", "energy_above_hull_meV_per_atom": 0, "magnetic_order": "none"}, "notes_on_the_results": {"notes": ["Another cut of this face gives 1.07 J/m², as the mean of its two sides."]}, "run_times": {"this_property": ["The learned potential PET-OMat, first guess at the structure, which DFT may not use (10 atoms): 11 s on 4 vCPUs (AMD EPYC).", "The learned potential PET-OMat, screening and relaxations of candidate slabs, 4 runs (at most 112 atoms): from 56 s (1 face) to 3.4 min (13 faces) on 16 vCPUs, summing to 6.6 min.", "r²SCAN relaxation in a fixed cell, 5 runs (cell with vacuum): from 51 s (30 atoms, 42 k-points, 5 steps) to 2.2 min (60 atoms, 24 k-points, 5 steps) on 16 vCPUs (AMD EPYC), summing to 6.7 min.", "r²SCAN single point, 9 runs: from 20 s (10 atoms, 891 k-points) to 2.2 min (60 atoms, 54 k-points, cell with vacuum) on 16 vCPUs (AMD EPYC), summing to 11 min.", "Together these used 6.4 vCPU-hours.", "These runs were for 5 cuts of its faces together."]}}